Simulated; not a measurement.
{"step": "Ta(NH2)Cl2* → TaCl2* + NH2*", "face": "ε-TaN(10-11)", "about": "Part of a network of reactions for the thermal atomic layer deposition of TaN on itself. The slab was cut from the crystal at rev-vdW-DF2's lattice (a = 5.210, c = 2.913 Å), and is 9.2 Å thick, with its lowest 58% of atoms held and N outermost. In rev-vdW-DF2 it had the lowest surface energy of 12 endings with the film's own formula, of 4 low-index faces that aren't polar, each in its smallest cell. In rev-vdW-DF2's tests of this slab with Cl, CO and an adatom, a finer k-mesh than the energies' moved an energy of adsorption by up to 0.02 eV (0.7%), a wider cell (where the site was the same) by 0.006 eV (0.3%), and more held layers by 0.03 eV (1.1%), where the percentages are of those energies' mean size. Vibrations are taken on a rigid slab, so by the reduced mass the stretch of a bond to one of its N, other than H's, can be a quarter or more too low. The film is taken to be this form of the crystal, though it may grow in another, or be amorphous.", "method": "Plane-wave PAW DFT in our DFT code. rev-vdW-DF2 made the structures and vibrations, from starts that learned potentials proposed, and r²SCAN+rVV10, optB88-vdW and RPBE are single points on those structures. optB88-vdW is close kin to rev-vdW-DF2, so their agreement shows little, and RPBE has no dispersion, so it binds large fragments too weakly. A star marks what is adsorbed. Each fragment is alone in its cell on a clean face, where a film that grows is crowded and rough. Energies are electronic, with no zero-point energy unless they say so. The slab is Ta48N48, with its lowest 56 atoms held, in a cell of 1.12 nm² by 25 Å, with a dipole correction. Its k-mesh is 2×2 shifted for structures and 3×3 shifted for energies, which are extrapolated from a Gaussian smearing of 0.2 eV. Each energy had a search for lower electronic states. rev-vdW-DF2's also tested for a magnet, and the other methods have spin only where it found one. Wavenumbers are with the slab held still, so by the reduced mass the stretch of a bond to one of its atoms is too low, by up to about half where that atom is much the lighter. Reactants and products are each at their lowest found, and apart, from runs that aren't among those timed here. Atoms count as bonded within 1.22 times the sum of their covalent radii plus 0.1 Å, and hollows of different stacking aren't told apart.", "search": "The learned potential PET-MAD began 18 scans and 40 guesses with the bonds half made, and refined the lowest, which it also tried at 24 other places. Another learned potential climbed from 32 copies of the lowest tops. DFT tried 2 of the lowest paths, and a lower one may exist. Moves between sites and conformers are taken to be faster than the step. One calculator jumped between all these structures, which is the likely cause of any warning on its trajectory's energy.", "known_errors": ["Against 15 barriers of small molecules on Ru, Rh, Ir and NiAl, derived from measurements (three are those of functionals that match molecular beams, one of them RPBE), the mean absolute error was 0.41 eV (46% of the mean size) in rev-vdW-DF2, 0.50 (55%) in r²SCAN+rVV10, 0.35 (39%) in optB88-vdW and 0.16 (18%) in RPBE. On average rev-vdW-DF2 put the 7 from the gas 0.56 eV (77%) too low, the 5 splittings on the surface 0.29 eV (31%) too low and the 3 recombinations 0.28 eV (22%) too high. In rev-vdW-DF2, 29 differences between them of over 0.2 eV (0.87 on average) were 58% off, and 86% had the right sign. So rev-vdW-DF2 missed our pass mark (0.2 eV and 25%, with differences under 50% off and 85% right in sign). RPBE met it. Trends between faces are barely tested. No measured case had a halogen, a precursor or a large ligand, or was on Mo or a silicide.", "In all 26 whole reactions that were checked against tabulated enthalpies (of metal halides, carbonyls and RuO₄), all four methods put the way from the gaseous precursor to the film too far uphill, by a mean 1.6 to 1.9 eV a molecule (47% to 57% of the mean size). Their spread doesn't show this error, and how it's shared among the steps is unknown.", "A random 162 steps were searched again on PET-MAD alone, about three times as hard and from another seed. In rev-vdW-DF2 its top was over 0.1 eV lower (about 14% of a typical barrier) in 24, and that much higher in 11. Only 10 of the lower ones were converged saddles that lead to the products, and those were at most 0.5 eV lower.", "As a test of the program alone, VASP made r²SCAN+rVV10 single points on the same structures for 1099 steps of smaller fragments without spin. Its barriers differed from our DFT code's by a mean 0.004 eV (0.6% of their mean size), and by at most 0.03."], "outcome": "The top is a saddle that was converged on DFT's forces, with a negative curvature along its mode. DFT relaxations from its two sides gave the structures before and after it. Those could stop at 0.05 eV/Å, so either may be a shelf and no true minimum.", "top_above_the_reactants_eV": {"rev-vdW-DF2": 0.7, "r²SCAN+rVV10": 0.77, "optB88-vdW": 0.67, "RPBE": 0.68, "range": "0.10 eV, 14% of their mean size (0.10 eV without RPBE)"}, "reaction_energy_eV": {"rev-vdW-DF2": -0.32, "r²SCAN+rVV10": -0.31, "optB88-vdW": -0.33, "RPBE": -0.33, "range": "0.02 eV, 6% of their mean size (0.02 eV without RPBE)", "signs": "agree"}, "rates": {"about": "By transition-state theory, at kT/h over the highest in free energy of the top and the two sides, with no tunnelling, diffusion or count of equivalent paths. Where two fragments meet, a constant is per site, and is to be multiplied by both coverages. The adsorbate's atoms vibrate harmonically on a rigid slab, with imaginary modes and those under 50 cm⁻¹ raised to that, which understates the entropy of what is loosely bound.", "°C": [200, 300, 400], "forward": {"rev-vdW-DF2_zero_point_change_to_the_top_eV": -0.06, "rev-vdW-DF2_prefactor_over_the_top_at_300_°C_per_s": "1.4e+13", "log10_rate_constant_per_s": {"rev-vdW-DF2": [6.2, 7.5, 8.4], "r²SCAN+rVV10": [5.4, 6.8, 7.8], "optB88-vdW": [6.5, 7.7, 8.6], "RPBE": [6.4, 7.6, 8.5], "range": [1.1, 0.9, 0.8], "range_without_RPBE": [1.1, 0.9, 0.8]}}, "backward": {"rev-vdW-DF2_zero_point_change_to_the_top_eV": -0.05, "rev-vdW-DF2_prefactor_over_the_top_at_300_°C_per_s": "9.1e+12", "log10_rate_constant_per_s": {"rev-vdW-DF2": [2.6, 4.5, 5.8], "r²SCAN+rVV10": [1.8, 3.8, 5.2], "optB88-vdW": [2.7, 4.6, 5.8], "RPBE": [2.6, 4.5, 5.8], "range": [0.9, 0.8, 0.6], "range_without_RPBE": [0.9, 0.8, 0.6]}}}, "in_rev-vdW-DF2": {"apart": {"Ta(NH2)Cl2*": "Ta to 2 N and 4 Ta; Cl to 1 Ta; N to 1 Ta", "TaCl2*": "Ta to 2 N and 4 Ta; Cl to 1 Ta", "NH2*": "N to 2 Ta"}, "along_the_path": {"before": {"eV_against_the_top_on_the_structures_mesh": -0.42, "parting_Ta1–N4_Å": 2.44, "bonded": "Ta to 2 N and 4 Ta; Cl to 1 Ta; N to 2 Ta"}, "top": {"eV_against_the_top_on_the_structures_mesh": 0.0, "parting_Ta1–N4_Å": 3.37, "bonded": "Ta to 2 N and 4 Ta; Cl to 1 Ta; N to 1 Ta"}, "after": {"eV_against_the_top_on_the_structures_mesh": -0.99, "parting_Ta1–N4_Å": 4.08, "bonded": "Ta to 2 N and 4 Ta; Cl to 1 Ta; N to 2 Ta"}}, "at_the_top": {"bonds_to_the_slab_Å": {"Ta1–N(s)": [1.94, 2.11], "Ta1–Ta(s)": [2.89, 2.95, 3.0, 3.65], "Cl2–Ta(s)": [2.49], "N4–Ta(s)": [2.03]}, "own_bonds_Å": {"Ta1–Cl2": 2.47, "Ta1–Cl3": 2.35, "N4–H5": 1.02, "N4–H6": 1.03}, "bader_charge_e": -0.15, "bader_charges_e": {"Ta1": 1.59, "Cl2": -0.62, "Cl3": -0.62, "N4": -1.25, "H5": 0.36, "H6": 0.38}, "work_function_eV": {"clean": 4.28, "with_it": 4.75}, "d_band_centre_of_the_bonded_atoms_when_clean_eV": 0.92, "largest_move_of_a_slab_atom_Å": 0.19, "wavenumbers_cm-1": "135i 50 52 84 109 141 159 180 228 294 338 450 526 549 633 1483 3339 3421", "structure_Å": "Ta1 0.00 0.00 1.08; Cl2 2.23 0.53 1.99; Cl3 -0.83 -0.08 3.28; N4 -2.79 1.88 1.17; H5 -3.34 1.06 1.43; H6 -2.15 2.08 1.95; Ta(s) -1.65 0.43 -1.25; Ta(s) 0.36 -2.21 -0.84; Ta(s) 0.30 3.07 -0.88; N(s) 0.42 1.02 -0.72; Ta(s) 2.55 0.37 -0.47; N(s) -1.25 -1.17 0.17; Ta(s) -2.91 3.10 -0.46"}}, "run_times": ["a search for a fragment's poses with the learned potential PET-MAD (102 atoms): 452 s on 16 vCPUs (AMD EPYC).", "a search for a step's saddles with the learned potential PET-MAD (102 atoms): 2,077 s on 16 vCPUs (Intel Xeon).", "rev-vdW-DF2 search for a saddle and its ends in our DFT code, with the learned potential PET-MAD choosing the steps, 3 runs (102 atoms): 723 to 1,010 s each on 16 vCPUs (AMD EPYC, Intel Xeon).", "rev-vdW-DF2 relaxation of a slab in our DFT code (96 atoms): 72 s on 16 vCPUs (AMD EPYC).", "rev-vdW-DF2 single point on a slab in our DFT code, with a search for lower electronic states, 3 runs (96 to 102 atoms): 51 to 1,028 s each on 16 vCPUs (AMD EPYC, Intel Xeon).", "r²SCAN+rVV10 single point on a slab in our DFT code, with a search for lower electronic states, 2 runs (96 to 102 atoms): 406 to 514 s each on 16 vCPUs (AMD EPYC, Intel Xeon).", "optB88-vdW single point on a slab in our DFT code, with a search for lower electronic states, 2 runs (96 to 102 atoms): 78 to 123 s each on 16 vCPUs (AMD EPYC).", "RPBE single point on a slab in our DFT code, with a search for lower electronic states, 2 runs (96 to 102 atoms): 150 to 153 s each on 16 vCPUs (Intel Xeon).", "searches for saddles and their ends with a learned potential, and not DFT (102 atoms): 10 s on one shared H100.", "rev-vdW-DF2 force constants of an adsorbate by finite differences in our DFT code (102 atoms): 1,100 s on 16 vCPUs (Intel Xeon)."]}